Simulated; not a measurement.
{"material": "amorphous Ag₁₈Te₇₁Se₁₁", "family": "selector and phase-change alloys", "design": {"base": "Te", "second": "Se", "second_percent": 11, "third": "Ag", "third_percent": 18, "fourth": null, "fourth_percent": 0}, "nominal_atomic_percent": {"Ag": 18.0, "Se": 11.0, "Te": 71.0}, "method": "One cell of this glass, which learned potentials quenched from the melt and DFT then relaxed. One cell's values scatter about the glass's. The melts were cooled under a load, which was chosen to bring six trial glasses near their measured densities. So fast a quench leaves more disorder than a real glass has, and the composition may really crystallise or unmix. VASP then calculated the cells in r²SCAN+rVV10 at one k-point, without spin. A cell counts as relaxed if no force is over 0.15 eV/Å. A learned potential proposes how the ions follow a strain or a field, and directions in which it slides are pinned. That can leave one cell's modulus a fifth too high. The moduli are Voigt's averages, an upper bound. Neighbours are counted within 0.4 Å of the sum of their covalent radii but not across four-membered rings, and their means are over the atoms. The mean bond length averages each kind of bond's median. The formation energy is from the elements' crystals and molecules, whose runs had their own cutoff and k-meshes, with no correction. The electrons' responses are plain r²SCAN's. The spectrum is of independent electrons on a finer mesh, with the empty bands raised by HSE06's shift. Tauc's line is fitted where α is 100,000 to 400,000 per cm. The index is at 1550 nm, from that spectrum alone. The index leaves out the defects' absorption, below the Tauc gap or under 0.25 eV in r²SCAN. A nearly gapless cell's index can be a fifth from the others'.", "check_against_measurements": {"summary": "Against measurements on chalcogenide films and glasses, this method's mean error, and its root-mean-square error in a change, were: density 3% low and 4% (32 cases, and 1 with no value); Young's modulus 14% low and 20% (32 cases); index 7% high and 11% (18 cases); dielectric constant κ 4% high and 24% (8 cases, and 2 with no value); Tauc gap 22% low and 29% (27 cases). Over amorphous materials of all sorts, they were 1% high and 2% for 50 bond lengths, and 1% high and 13% for 53 coordination numbers. Between like materials the Tauc gap did no better than predicting no change. There were too few cases to judge dielectric constant κ. No formation energy or thermal conductivity was compared.", "properties": {"density": {"bar": "met", "least_change_taken_as_resolved": "10%"}, "Young's modulus": {"bar": "missed, with an error in a change of 20%, against a bar of 13% and 44% for predicting no change", "least_change_taken_as_resolved": "22%"}, "refractive index": {"bar": "missed, with an error in a change of 11%, against a bar of 3.5% and 22% for predicting no change", "least_change_taken_as_resolved": "13%"}, "mean bond length": {"bar": "missed, with an error in a change of 2.7% among films, against a bar of 2% and 22% for predicting no change", "least_change_taken_as_resolved": "4%"}, "mean coordination number": {"bar": "missed, with an error in a change of 13% (15% among films), against a bar of 10% and 69% for predicting no change", "least_change_taken_as_resolved": "17%"}}, "failed": {"Tauc gap, between like materials": "an error in a change of 29%, against a bar of 9% and 24% for predicting no change"}}, "atoms_in_the_cell": {"Ag": 18, "Se": 11, "Te": 71}, "density_g_per_cm3": 6.347, "youngs_modulus_gpa": 26.923, "mean_coordination": 3.38, "mean_bond_length_angstrom": 2.85, "formation_energy_ev_per_atom": 0.07, "bulk_modulus_gpa": 26.193, "shear_modulus_gpa": 10.131, "failures": [], "structure_from_the_learned_potential": {"cubic_cell_side_angstrom": 14.462, "positions_angstrom": {"Ag": [[13.221, 1.194, 13.067], [10.495, 1.507, 10.453], [6.251, 0.658, 8.306], [4.448, 13.514, 6.614], [9.131, 8.504, 4.148], [4.003, 5.222, 3.751], [5.711, 11.486, 3.234], [1.185, 14.122, 6.822], [2.339, 7.875, 5.768], [2.962, 3.303, 8.47], [9.858, 9.305, 10.241], [1.733, 6.738, 9.559], [11.505, 5.612, 12.788], [7.482, 7.411, 9.549], [3.21, 11.015, 1.707], [12.085, 4.891, 7.673], [8.766, 9.224, 0.582], [12.898, 0.186, 7.759]], "Se": [[13.488, 8.596, 10.948], [8.298, 6.119, 2.756], [13.278, 1.489, 10.366], [0.356, 13.813, 14.103], [9.812, 3.961, 4.515], [2.002, 3.747, 4.419], [7.797, 4.234, 12.817], [0.703, 5.484, 5.277], [3.164, 6.171, 1.444], [10.607, 1.693, 13.268], [8.517, 14.387, 6.955]], "Te": [[9.815, 7.895, 12.845], [7.898, 4.683, 10.2], [3.34, 8.067, 13.47], [3.414, 9.718, 11.231], [13.401, 12.711, 11.407], [10.408, 1.517, 7.628], [6.647, 7.613, 1.444], [9.895, 12.302, 3.005], [4.713, 11.893, 13.984], [3.309, 10.993, 6.128], [1.927, 0.784, 9.218], [13.698, 3.046, 0.78], [6.606, 2.692, 5.02], [7.35, 11.596, 0.993], [1.51, 13.09, 2.704], [6.206, 8.879, 4.093], [4.019, 5.872, 6.849], [0.727, 11.99, 5.138], [9.661, 10.609, 6.159], [8.828, 7.213, 7.084], [5.921, 9.805, 7.292], [1.98, 2.254, 0.822], [0.952, 10.065, 0.062], [4.616, 0.015, 0.688], [4.019, 4.227, 14.392], [0.013, 5.907, 1.5], [9.378, 4.278, 7.0], [7.461, 13.409, 11.904], [13.543, 12.032, 1.035], [9.917, 11.87, 9.061], [1.944, 1.561, 12.495], [7.341, 9.453, 11.402], [6.262, 5.944, 5.12], [6.145, 6.126, 13.276], [7.589, 1.408, 10.599], [10.757, 4.55, 10.328], [10.848, 3.825, 0.337], [7.962, 3.257, 1.435], [1.918, 11.012, 8.541], [5.281, 3.019, 2.331], [0.316, 8.696, 2.568], [14.077, 1.751, 5.768], [4.131, 13.53, 9.496], [11.27, 7.617, 8.519], [11.878, 7.295, 4.311], [0.401, 4.652, 8.062], [11.761, 13.073, 4.976], [6.659, 11.54, 9.598], [4.426, 4.368, 10.597], [12.791, 12.071, 8.757], [8.059, 0.198, 4.324], [12.504, 4.585, 4.855], [4.742, 1.838, 12.046], [0.701, 8.577, 7.848], [12.22, 9.537, 6.592], [4.273, 13.869, 3.458], [6.806, 12.063, 5.784], [13.943, 3.954, 10.724], [11.824, 9.957, 12.333], [10.969, 9.81, 2.213], [4.424, 1.811, 6.505], [3.077, 8.708, 3.255], [10.587, 14.254, 0.82], [2.117, 11.968, 12.389], [4.612, 7.149, 9.261], [1.769, 5.766, 12.14], [10.343, 13.185, 11.676], [11.672, 6.589, 1.57], [12.777, 0.802, 3.512], [13.884, 7.069, 13.096], [7.777, 0.249, 1.016]]}}, "structure_relaxed_by_dft": {"cubic_cell_side_angstrom": 14.59, "positions_angstrom": {"Ag": [[13.323, 1.556, 12.503], [10.566, 1.959, 10.54], [6.241, 0.672, 8.421], [4.401, 13.787, 6.617], [9.377, 8.321, 4.485], [4.231, 5.587, 3.515], [5.766, 11.618, 3.388], [1.371, 14.165, 6.5], [2.362, 8.057, 5.932], [2.682, 3.529, 8.241], [9.964, 9.49, 10.319], [1.998, 7.786, 10.352], [11.348, 5.856, 13.305], [7.489, 7.727, 9.739], [3.364, 10.913, 1.766], [12.275, 4.556, 7.758], [8.858, 9.216, 0.674], [13.203, 0.207, 7.473]], "Se": [[13.751, 8.731, 11.193], [8.464, 6.13, 3.204], [13.309, 1.951, 9.791], [14.271, 13.751, 14.007], [10.074, 3.845, 4.689], [2.426, 4.093, 4.955], [7.756, 4.209, 13.089], [0.745, 5.729, 5.105], [2.888, 5.858, 1.31], [10.724, 1.505, 13.149], [8.402, 14.555, 6.993]], "Te": [[9.962, 8.22, 12.934], [8.049, 5.021, 10.519], [3.445, 7.993, 13.933], [3.574, 9.853, 11.638], [13.643, 12.86, 11.513], [10.508, 1.273, 7.856], [6.858, 7.54, 1.697], [10.083, 12.182, 3.143], [4.864, 11.983, 14.193], [3.214, 11.294, 6.34], [1.855, 0.887, 8.883], [13.67, 2.906, 0.569], [6.775, 2.736, 4.962], [7.453, 11.609, 1.175], [1.515, 13.056, 2.519], [6.343, 8.985, 4.157], [3.986, 5.975, 7.003], [0.646, 12.018, 4.893], [9.859, 10.621, 6.118], [8.969, 7.156, 7.447], [5.685, 9.866, 7.377], [1.865, 1.937, 0.527], [1.13, 9.91, 0.197], [4.759, 14.556, 0.734], [3.953, 3.993, 14.412], [14.384, 5.73, 1.488], [9.658, 4.003, 7.189], [7.631, 13.644, 11.861], [13.597, 11.823, 1.004], [10.13, 12.006, 9.074], [1.649, 1.353, 12.412], [7.412, 9.879, 11.494], [6.332, 5.921, 5.29], [5.965, 6.035, 13.38], [7.523, 1.582, 10.705], [10.861, 4.903, 10.643], [10.844, 3.572, 0.199], [7.935, 3.109, 1.37], [1.428, 11.245, 8.518], [5.28, 3.099, 2.384], [0.485, 8.512, 2.584], [14.371, 1.687, 5.411], [4.075, 13.897, 9.629], [11.367, 7.551, 8.845], [12.173, 7.371, 4.622], [0.333, 5.186, 8.022], [11.941, 13.359, 4.962], [6.67, 11.909, 9.721], [4.306, 4.354, 10.462], [12.934, 12.223, 8.596], [8.105, 0.149, 4.332], [12.731, 4.518, 4.916], [4.584, 1.906, 11.854], [0.726, 8.527, 8.07], [12.39, 9.501, 6.726], [4.233, 13.931, 3.466], [6.791, 12.103, 5.971], [14.195, 4.295, 10.662], [12.043, 10.208, 12.442], [11.145, 9.617, 2.274], [4.607, 1.963, 6.552], [3.379, 8.678, 3.453], [10.749, 14.011, 0.982], [2.267, 12.099, 12.625], [4.686, 7.264, 9.393], [1.691, 5.846, 12.289], [10.63, 13.338, 11.644], [11.608, 6.382, 1.708], [12.737, 0.836, 3.25], [13.961, 7.087, 13.36], [7.924, 0.066, 1.035]]}}, "run_times": ["melt and quench on the learned potential PET-MAD-S 1.6 (with VASP's single points, to correct its pressure), 6 runs (100 atoms): 4,589 to 6,409 s each on 4 vCPUs (AMD EPYC).", "r²SCAN+rVV10 relaxation in VASP, 6 runs (100 atoms): 1,161 to 2,376 s each on 16 vCPUs (AMD EPYC, Intel Xeon).", "a step, with no result, 4 runs: 88 to 155 s each on 16 vCPUs (AMD EPYC, Intel Xeon).", "r²SCAN+rVV10 elastic constants in VASP, 6 runs (100 atoms): 1,270 to 2,158 s each on 16 vCPUs (AMD EPYC).", "HSE06 levels in VASP, 4 runs (100 atoms): 291 to 423 s each on 16 vCPUs (AMD EPYC, Intel Xeon).", "r²SCAN optical spectrum in VASP, 4 runs (100 atoms): 694 to 1,023 s each on 16 vCPUs (AMD EPYC)."]}